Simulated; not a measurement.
{"material": "amorphous Al₀.₇Lu₀.₃O₀.₉₁N₀.₃₉ on GaN", "family": "amorphous insulators on GaN and silicon carbide", "design": {"channel": "GaN", "host": "Al", "guest": "Lu", "share": 0.3, "nitrogen": 0.3}, "what": "one periodic stack of amorphous Al₀.₇Lu₀.₃O₀.₉₁N₀.₃₉ and GaN(0001), with two interfaces", "formula": "Al37Ga120Lu16H18N143O54", "method": "Quenched from the melt with the learned potential PET-MAD, and partly relaxed in r²SCAN with the channel's inner planes held. The barriers use this stack's line-up, HSE06 edges for the channel, and dielectric-dependent PBE0 edges for the vibrating glass. The channel is two mirrored halves, whose backs are capped with hydrogen and face each other across a gap.", "check_against_measurements": {"summary": "Barriers for holes were compared with 18 photoemission values from three groups, mostly of simple oxides on GaN. A change of insulator within one group's values was 0.63 eV off, against 1.03 eV for predicting no change, but among the metal oxides alone it was hardly better than predicting no change. Barriers for electrons failed the same check (1.6 eV off, no better than no change), and oxynitrides, the interface's own dipole and the other properties are unchecked.", "properties": {"barrier for holes": {"bar": "missed, with an error in a change of 0.63 eV, where 0.5 was allowed and predicting no change gives 1.03", "least_change_taken_as_resolved": "0.65 eV"}}, "failed": {"barrier for electrons": "an error in a change of 1.63 eV, against a bar of 0.50 and 1.60 for predicting no change"}}, "known_limit": "Against 12 measured cases on GaN and SiC, ten of this method's conduction edges were within about 0.8 eV, as often high as low. MgO's was about 3 eV too low, and that of an oxide of Al and Ti 1.5 eV too high. So a change in the barrier for electrons between insulators was no better than predicting none.", "caveats": ["By our own rule, a cell is partly crystallised if its cations' strongest Bragg peak is over half a perfect crystal's. Glassy ones have 0.15 to 0.4 of it, and some lie between.", "The hybrid's gaps of these glasses can miss those of real films by about 2 eV either way. Silica's is 9.9 eV against a measured 8.9 (Afanas'ev and Stesmans, 2000), and MgO's barriers on GaN are 2.3 eV for holes and 0.1 for electrons, against a measured 1.2 and 2.8 (Supardan and colleagues, 2019)."], "against_photoemission": "This very pair wasn't compared. In the check's Al₂O₃ on GaN, the insulator's conduction edge over the channel's valence edge is 0.13 eV above the median of 3 series of measurements (whose values span 0.8 eV), and the barrier for holes is within 0.1 eV of the median of 2 series of measurements (whose values span 0.8 eV). Nitrogen moves the valence edge, and this design may miss by another amount.", "quench_ps": 13.8, "partly_crystallised": false, "strongest_bragg_peak_of_the_cations": 0.289, "barriers_ev": {"electrons": 1.214, "holes": 0.554}, "r2scan_gap_at_one_k_point_ev": 0.914, "largest_force_left_ev_angstrom": 0.066, "structure_from_learned_potential": {"lattice_angstrom": [[9.567, 5.524, 0.0], [-9.567, 5.524, 0.0], [0.0, 0.0, 45.798]], "sites_fractional": [["Ga", 0.0, 0.5055, 0.6112], ["Ga", 0.1743, 0.8349, 0.6117], ["Ga", 0.0082, 0.007, 0.6097], ["Ga", 0.1687, 0.3353, 0.6158], ["Ga", 0.3353, 0.662, 0.6142], ["Ga", 0.3477, 0.1736, 0.6144], ["Ga", 0.5021, 0.5005, 0.6126], ["Ga", 0.6676, 0.8336, 0.6116], ["Ga", 0.5014, 0.9952, 0.6117], ["Ga", 0.6723, 0.3297, 0.6119], ["Ga", 0.8345, 0.6679, 0.6106], ["Ga", 0.8377, 0.1663, 0.6155], ["N", 0.1711, 0.6672, 0.5983], ["N", 0.3391, 0.0033, 0.5987], ["N", 0.1776, 0.1744, 0.5988], ["N", 0.3332, 0.4957, 0.5988], ["N", 0.4997, 0.8297, 0.5981], ["N", 0.5099, 0.3376, 0.5987], ["N", 0.6671, 0.6677, 0.5982], ["N", 0.8364, 0.0013, 0.5987], ["N", 0.6703, 0.1623, 0.5989], ["N", 0.8319, 0.4998, 0.5975], ["N", 0.0055, 0.8355, 0.5985], ["N", 0.0019, 0.3352, 0.6004], ["Ga", 0.1678, 0.6667, 0.5559], ["Ga", 0.3343, 0.0012, 0.556], ["Ga", 0.1696, 0.1694, 0.5563], ["Ga", 0.3328, 0.499, 0.5564], ["Ga", 0.4992, 0.8323, 0.5558], ["Ga", 0.5012, 0.3338, 0.5561], ["Ga", 0.6659, 0.6665, 0.5556], ["Ga", 0.8332, 0.0004, 0.5559], ["Ga", 0.6676, 0.1659, 0.5561], ["Ga", 0.8327, 0.4996, 0.5553], ["Ga", 0.0011, 0.8336, 0.5556], ["Ga", 0.0007, 0.3329, 0.5569], ["N", 0.0, 0.5, 0.542], ["N", 0.1667, 0.8333, 0.542], ["N", 0.0, 0.0, 0.542], ["N", 0.1667, 0.3333, 0.542], ["N", 0.3333, 0.6667, 0.542], ["N", 0.3333, 0.1667, 0.542], ["N", 0.5, 0.5, 0.542], ["N", 0.6667, 0.8333, 0.542], ["N", 0.5, 0.0, 0.542], ["N", 0.6667, 0.3333, 0.542], ["N", 0.8333, 0.6667, 0.542], ["N", 0.8333, 0.1667, 0.542], ["Ga", 0.0, 0.5, 0.4992], ["Ga", 0.1667, 0.8333, 0.4992], ["Ga", 0.0, 0.0, 0.4992], ["Ga", 0.1667, 0.3333, 0.4992], ["Ga", 0.3333, 0.6667, 0.4992], ["Ga", 0.3333, 0.1667, 0.4992], ["Ga", 0.5, 0.5, 0.4992], ["Ga", 0.6667, 0.8333, 0.4992], ["Ga", 0.5, 0.0, 0.4992], ["Ga", 0.6667, 0.3333, 0.4992], ["Ga", 0.8333, 0.6667, 0.4992], ["Ga", 0.8333, 0.1667, 0.4992], ["N", 0.1667, 0.6667, 0.4852], ["N", 0.3333, 1.0, 0.4852], ["N", 0.1667, 0.1667, 0.4852], ["N", 0.3333, 0.5, 0.4852], ["N", 0.5, 0.8333, 0.4852], ["N", 0.5, 0.3333, 0.4852], ["N", 0.6667, 0.6667, 0.4852], ["N", 0.8333, 1.0, 0.4852], ["N", 0.6667, 0.1667, 0.4852], ["N", 0.8333, 0.5, 0.4852], ["N", 0.0, 0.8333, 0.4852], ["N", 1.0, 0.3333, 0.4852], ["Ga", 0.1667, 0.6667, 0.4425], ["Ga", 0.3333, 1.0, 0.4425], ["Ga", 0.1667, 0.1667, 0.4425], ["Ga", 0.3333, 0.5, 0.4425], ["Ga", 0.5, 0.8333, 0.4425], ["Ga", 0.5, 0.3333, 0.4425], ["Ga", 0.6667, 0.6667, 0.4425], ["Ga", 0.8333, 1.0, 0.4425], ["Ga", 0.6667, 0.1667, 0.4425], ["Ga", 0.8333, 0.5, 0.4425], ["Ga", 0.0, 0.8333, 0.4425], ["Ga", 1.0, 0.3333, 0.4425], ["N", 0.0, 0.5, 0.4285], ["N", 0.1667, 0.8333, 0.4285], ["N", 0.0, 0.0, 0.4285], ["N", 0.1667, 0.3333, 0.4285], ["N", 0.3333, 0.6667, 0.4285], ["N", 0.3333, 0.1667, 0.4285], ["N", 0.5, 0.5, 0.4285], ["N", 0.6667, 0.8333, 0.4285], ["N", 0.5, 0.0, 0.4285], ["N", 0.6667, 0.3333, 0.4285], ["N", 0.8333, 0.6667, 0.4285], ["N", 0.8333, 0.1667, 0.4285], ["Ga", 0.0, 0.5, 0.3858], ["Ga", 0.1667, 0.8333, 0.3858], ["Ga", 0.0, 0.0, 0.3858], ["Ga", 0.1667, 0.3333, 0.3858], ["Ga", 0.3333, 0.6667, 0.3858], ["Ga", 0.3333, 0.1667, 0.3858], ["Ga", 0.5, 0.5, 0.3858], ["Ga", 0.6667, 0.8333, 0.3858], ["Ga", 0.5, 0.0, 0.3858], ["Ga", 0.6667, 0.3333, 0.3858], ["Ga", 0.8333, 0.6667, 0.3858], ["Ga", 0.8333, 0.1667, 0.3858], ["N", 0.1667, 0.6667, 0.3718], ["N", 0.3333, 1.0, 0.3718], ["N", 0.1667, 0.1667, 0.3718], ["N", 0.3333, 0.5, 0.3718], ["N", 0.5, 0.8333, 0.3718], ["N", 0.5, 0.3333, 0.3718], ["N", 0.6667, 0.6667, 0.3718], ["N", 0.8333, 1.0, 0.3718], ["N", 0.6667, 0.1667, 0.3718], ["N", 0.8333, 0.5, 0.3718], ["N", 0.0, 0.8333, 0.3718], ["N", 1.0, 0.3333, 0.3718], ["H", 0.3333, 1.0, 0.3496], ["H", 0.1667, 0.1667, 0.3496], ["H", 0.3333, 0.5, 0.3496], ["H", 0.5, 0.8333, 0.3496], ["H", 0.6667, 0.6667, 0.3496], ["H", 0.6667, 0.1667, 0.3496], ["H", 0.8333, 0.5, 0.3496], ["H", 0.0, 0.8333, 0.3496], ["H", 1.0, 0.3333, 0.3496], ["Ga", 0.9943, 0.4938, 0.0016], ["Ga", 0.1701, 0.8352, 0.0], ["Ga", 0.9948, 0.0009, 0.9993], ["Ga", 0.1678, 0.3315, 0.0002], ["Ga", 0.3354, 0.6678, 0.0035], ["Ga", 0.3257, 0.1652, 0.9986], ["Ga", 0.4974, 0.4995, 0.0003], ["Ga", 0.6654, 0.8341, 0.0023], ["Ga", 0.5026, 0.0087, 0.9965], ["Ga", 0.6612, 0.3333, 0.9992], ["Ga", 0.834, 0.6696, 0.0079], ["Ga", 0.8317, 0.1632, 0.0012], ["N", 0.1625, 0.6645, 0.0136], ["N", 0.3352, 0.0026, 0.0134], ["N", 0.162, 0.1646, 0.0146], ["N", 0.3326, 0.4992, 0.0154], ["N", 0.5006, 0.8408, 0.0139], ["N", 0.4955, 0.332, 0.0135], ["N", 0.6644, 0.6652, 0.0148], ["N", 0.8307, 0.998, 0.0157], ["N", 0.6672, 0.1701, 0.0135], ["N", 0.8301, 0.4994, 0.0142], ["N", 0.003, 0.8348, 0.0143], ["N", 0.9994, 0.3299, 0.0142], ["Ga", 0.166, 0.6668, 0.0568], ["Ga", 0.3349, 0.0014, 0.056], ["Ga", 0.1667, 0.1666, 0.0566], ["Ga", 0.3329, 0.4989, 0.0574], ["Ga", 0.5005, 0.8359, 0.0567], ["Ga", 0.4989, 0.3326, 0.0562], ["Ga", 0.6645, 0.6662, 0.058], ["Ga", 0.8339, 0.0002, 0.0574], ["Ga", 0.666, 0.1662, 0.0562], ["Ga", 0.8325, 0.4978, 0.0577], ["Ga", 0.0029, 0.8362, 0.0575], ["Ga", 0.0004, 0.3319, 0.0569], ["N", 0.0, 0.5, 0.0707], ["N", 0.1667, 0.8333, 0.0707], ["N", 0.0, 0.0, 0.0707], ["N", 0.1667, 0.3333, 0.0707], ["N", 0.3333, 0.6667, 0.0707], ["N", 0.3333, 0.1667, 0.0707], ["N", 0.5, 0.5, 0.0707], ["N", 0.6667, 0.8333, 0.0707], ["N", 0.5, 0.0, 0.0707], ["N", 0.6667, 0.3333, 0.0707], ["N", 0.8333, 0.6667, 0.0707], ["N", 0.8333, 0.1667, 0.0707], ["Ga", 0.0, 0.5, 0.1134], ["Ga", 0.1667, 0.8333, 0.1134], ["Ga", 0.0, 0.0, 0.1134], ["Ga", 0.1667, 0.3333, 0.1134], ["Ga", 0.3333, 0.6667, 0.1134], ["Ga", 0.3333, 0.1667, 0.1134], ["Ga", 0.5, 0.5, 0.1134], ["Ga", 0.6667, 0.8333, 0.1134], ["Ga", 0.5, 0.0, 0.1134], ["Ga", 0.6667, 0.3333, 0.1134], ["Ga", 0.8333, 0.6667, 0.1134], ["Ga", 0.8333, 0.1667, 0.1134], ["N", 0.1667, 0.6667, 0.1274], ["N", 0.3333, 1.0, 0.1274], ["N", 0.1667, 0.1667, 0.1274], ["N", 0.3333, 0.5, 0.1274], ["N", 0.5, 0.8333, 0.1274], ["N", 0.5, 0.3333, 0.1274], ["N", 0.6667, 0.6667, 0.1274], ["N", 0.8333, 1.0, 0.1274], ["N", 0.6667, 0.1667, 0.1274], ["N", 0.8333, 0.5, 0.1274], ["N", 0.0, 0.8333, 0.1274], ["N", 1.0, 0.3333, 0.1274], ["Ga", 0.1667, 0.6667, 0.1701], ["Ga", 0.3333, 1.0, 0.1701], ["Ga", 0.1667, 0.1667, 0.1701], ["Ga", 0.3333, 0.5, 0.1701], ["Ga", 0.5, 0.8333, 0.1701], ["Ga", 0.5, 0.3333, 0.1701], ["Ga", 0.6667, 0.6667, 0.1701], ["Ga", 0.8333, 1.0, 0.1701], ["Ga", 0.6667, 0.1667, 0.1701], ["Ga", 0.8333, 0.5, 0.1701], ["Ga", 0.0, 0.8333, 0.1701], ["Ga", 1.0, 0.3333, 0.1701], ["N", 0.0, 0.5, 0.1841], ["N", 0.1667, 0.8333, 0.1841], ["N", 0.0, 0.0, 0.1841], ["N", 0.1667, 0.3333, 0.1841], ["N", 0.3333, 0.6667, 0.1841], ["N", 0.3333, 0.1667, 0.1841], ["N", 0.5, 0.5, 0.1841], ["N", 0.6667, 0.8333, 0.1841], ["N", 0.5, 0.0, 0.1841], ["N", 0.6667, 0.3333, 0.1841], ["N", 0.8333, 0.6667, 0.1841], ["N", 0.8333, 0.1667, 0.1841], ["Ga", 0.0, 0.5, 0.2268], ["Ga", 0.1667, 0.8333, 0.2268], ["Ga", 0.0, 0.0, 0.2268], ["Ga", 0.1667, 0.3333, 0.2268], ["Ga", 0.3333, 0.6667, 0.2268], ["Ga", 0.3333, 0.1667, 0.2268], ["Ga", 0.5, 0.5, 0.2268], ["Ga", 0.6667, 0.8333, 0.2268], ["Ga", 0.5, 0.0, 0.2268], ["Ga", 0.6667, 0.3333, 0.2268], ["Ga", 0.8333, 0.6667, 0.2268], ["Ga", 0.8333, 0.1667, 0.2268], ["N", 0.1667, 0.6667, 0.2408], ["N", 0.3333, 1.0, 0.2408], ["N", 0.1667, 0.1667, 0.2408], ["N", 0.3333, 0.5, 0.2408], ["N", 0.5, 0.8333, 0.2408], ["N", 0.5, 0.3333, 0.2408], ["N", 0.6667, 0.6667, 0.2408], ["N", 0.8333, 1.0, 0.2408], ["N", 0.6667, 0.1667, 0.2408], ["N", 0.8333, 0.5, 0.2408], ["N", 0.0, 0.8333, 0.2408], ["N", 1.0, 0.3333, 0.2408], ["H", 0.3333, 1.0, 0.2631], ["H", 0.1667, 0.1667, 0.2631], ["H", 0.3333, 0.5, 0.2631], ["H", 0.5, 0.8333, 0.2631], ["H", 0.6667, 0.6667, 0.2631], ["H", 0.6667, 0.1667, 0.2631], ["H", 0.8333, 0.5, 0.2631], ["H", 0.0, 0.8333, 0.2631], ["H", 1.0, 0.3333, 0.2631], ["N", 0.1102, 0.7538, 0.8758], ["O", 0.6486, 0.3232, 0.8588], ["Lu", 0.4541, 0.3508, 0.8692], ["Al", 0.8427, 0.7931, 0.7603], ["Al", 0.821, 0.4206, 0.9385], ["Al", 0.5229, 0.1445, 0.85], ["Al", 0.2114, 0.6742, 0.8831], ["O", 0.1879, 0.8622, 0.9591], ["N", 0.7015, 0.4687, 0.6971], ["Lu", 0.6752, 0.6431, 0.6814], ["Lu", 0.5606, 0.9919, 0.8023], ["Al", 0.3364, 0.8872, 0.9366], ["N", 0.0345, 0.0947, 0.8017], ["Al", 0.1729, 0.2729, 0.7882], ["N", 0.3403, 0.6496, 0.6548], ["O", 0.5069, 0.9817, 0.6534], ["O", 0.0418, 0.8967, 0.7601], ["Al", 0.9927, 0.2838, 0.6782], ["Al", 0.726, 0.6988, 0.8645], ["N", 0.6505, 0.4362, 0.8001], ["N", 0.1604, 0.663, 0.7523], ["O", 0.7701, 0.2669, 0.916], ["N", 0.5438, 0.1675, 0.7005], ["N", 0.8883, 0.1448, 0.868], ["N", 0.4468, 0.7555, 0.8091], ["Al", 0.683, 0.1064, 0.9361], ["O", 0.6638, 0.3406, 0.959], ["O", 0.3377, 0.4841, 0.914], ["O", 0.7011, 0.9756, 0.9147], ["O", 0.9609, 0.4173, 0.6962], ["O", 0.833, 0.6843, 0.6506], ["O", 0.342, 0.0117, 0.9115], ["Al", 0.4823, 0.2818, 0.7929], ["N", 0.8337, 0.154, 0.6579], ["Al", 0.4782, 0.1223, 0.7381], ["Al", 0.7924, 0.9784, 0.6745], ["N", 0.9781, 0.98, 0.9591], ["O", 0.4563, 0.3163, 0.9146], ["Lu", 0.0789, 0.423, 0.7394], ["Lu", 0.0063, 0.8477, 0.6723], ["N", 0.8481, 0.6403, 0.7519], ["N", 0.1683, 0.3275, 0.6603], ["Al", 0.0292, 0.7661, 0.8408], ["Al", 0.4939, 0.6984, 0.8429], ["O", 0.4997, 0.5039, 0.6534], ["Al", 0.8517, 0.9895, 0.792], ["N", 0.3033, 0.1676, 0.9573], ["O", 0.9703, 0.4582, 0.9616], ["O", 0.8084, 0.1161, 0.9615], ["Al", 0.7158, 0.9984, 0.8742], ["Lu", 0.0591, 0.1301, 0.8495], ["Al", 0.4459, 0.1688, 0.9351], ["O", 0.7871, 0.1073, 0.7967], ["N", 0.4829, 0.2761, 0.7534], ["O", 0.1842, 0.8378, 0.6525], ["O", 0.9787, 0.5364, 0.6502], ["Lu", 0.7597, 0.101, 0.7374], ["N", 0.505, 0.0329, 0.9536], ["N", 0.3663, 0.1901, 0.6556], ["Lu", 0.3354, 0.9999, 0.6829], ["Al", 0.3428, 0.4908, 0.6735], ["Lu", 0.0527, 0.0672, 0.7306], ["O", 0.6676, 0.9966, 0.6977], ["O", 0.974, 0.2026, 0.7143], ["Al", 0.5205, 0.3185, 0.6821], ["O", 0.6714, 0.8224, 0.9619], ["O", 0.3608, 0.8188, 0.6987], ["O", 0.8552, 0.3259, 0.7585], ["Al", 0.0356, 0.73, 0.7431], ["O", 0.3158, 0.9664, 0.7393], ["Al", 0.6839, 0.6098, 0.8116], ["O", 0.1697, 0.0567, 0.6963], ["Al", 0.6506, 0.1304, 0.6723], ["Al", 0.7595, 0.4475, 0.8305], ["Al", 0.2105, 0.9653, 0.8798], ["O", 0.5779, 0.0676, 0.7593], ["O", 0.341, 0.6694, 0.9635], ["O", 0.591, 0.0332, 0.8544], ["O", 0.693, 0.3059, 0.653], ["O", 0.4583, 0.7787, 0.75], ["O", 0.2563, 0.5222, 0.7089], ["Al", 0.9606, 0.7344, 0.9025], ["Al", 0.9086, 0.3042, 0.7952], ["O", 0.8006, 0.7338, 0.8986], ["Lu", 0.7202, 0.4259, 0.7454], ["O", 0.66, 0.8392, 0.6529], ["O", 0.4869, 0.5087, 0.96], ["O", 0.5247, 0.6935, 0.6977], ["O", 0.205, 0.2659, 0.7499], ["Al", 0.3495, 0.3547, 0.9415], ["N", 0.096, 0.9572, 0.8466], ["N", 0.7215, 0.7798, 0.7918], ["O", 0.8423, 0.9656, 0.7527], ["O", 0.0684, 0.7534, 0.7051], ["O", 0.1941, 0.3551, 0.9597], ["O", 0.3684, 0.1259, 0.864], ["O", 0.3285, 0.6321, 0.8631], ["O", 0.6574, 0.8255, 0.8616], ["Al", 0.4903, 0.8092, 0.6731], ["O", 0.9067, 0.5688, 0.9173], ["O", 0.2424, 0.318, 0.8641], ["O", 0.8578, 0.8872, 0.6961], ["N", 0.1028, 0.3963, 0.7905], ["O", 0.4789, 0.1279, 0.8116], ["O", 0.3111, 0.246, 0.8041], ["O", 0.135, 0.7724, 0.811], ["Al", 0.8194, 0.9693, 0.9457], ["Lu", 0.1756, 0.9997, 0.8008], ["Al", 0.3241, 0.8124, 0.7366], ["Al", 0.1953, 0.1718, 0.6655], ["Al", 0.5251, 0.7056, 0.7784], ["Lu", 0.2105, 0.6382, 0.797], ["O", 0.1052, 0.4786, 0.8911], ["Al", 0.3917, 0.367, 0.7403], ["Lu", 0.1613, 0.6442, 0.6788], ["O", 0.4046, 0.3814, 0.7014], ["Lu", 0.1614, 0.5104, 0.9401], ["Lu", 0.501, 0.6841, 0.9358], ["O", 0.0806, 0.9246, 0.9095], ["O", 0.309, 0.7382, 0.9157], ["N", 0.4536, 0.5398, 0.7581], ["O", 0.0318, 0.0328, 0.6498], ["Al", 0.4191, 0.6263, 0.7279], ["Al", 0.8315, 0.4506, 0.6745], ["N", 0.8343, 0.6448, 0.8394], ["Al", 0.254, 0.4628, 0.8799], ["Al", 0.138, 0.995, 0.9448], ["O", 0.8764, 0.382, 0.8268], ["N", 0.5554, 0.5692, 0.8462], ["Lu", 0.8817, 0.327, 0.8743]]}, "structure_after_r2scan": {"lattice_angstrom": [[9.567, 5.524, 0.0], [-9.567, 5.524, 0.0], [0.0, 0.0, 45.798]], "sites_fractional": [["Ga", 0.9982, 0.5055, 0.6113], ["Ga", 0.1728, 0.8345, 0.6117], ["Ga", 0.0087, 0.0064, 0.6094], ["Ga", 0.1678, 0.3344, 0.6157], ["Ga", 0.3336, 0.6609, 0.6139], ["Ga", 0.3468, 0.173, 0.6145], ["Ga", 0.5011, 0.5, 0.6126], ["Ga", 0.6664, 0.8328, 0.6117], ["Ga", 0.4999, 0.9943, 0.6118], ["Ga", 0.6715, 0.3282, 0.6119], ["Ga", 0.8331, 0.6677, 0.6107], ["Ga", 0.8362, 0.1649, 0.6156], ["N", 0.1693, 0.6667, 0.5982], ["N", 0.3381, 0.0028, 0.5986], ["N", 0.1776, 0.1747, 0.5985], ["N", 0.3324, 0.495, 0.5987], ["N", 0.4989, 0.8293, 0.5981], ["N", 0.5096, 0.3373, 0.5988], ["N", 0.6658, 0.6674, 0.598], ["N", 0.8361, 0.0004, 0.5988], ["N", 0.6692, 0.1609, 0.5987], ["N", 0.8301, 0.4993, 0.5975], ["N", 0.0044, 0.8344, 0.5982], ["N", 0.0005, 0.3349, 0.6006], ["Ga", 0.1677, 0.6668, 0.556], ["Ga", 0.3341, 0.0011, 0.5562], ["Ga", 0.1698, 0.1697, 0.5563], ["Ga", 0.3325, 0.4988, 0.5565], ["Ga", 0.4992, 0.8324, 0.5559], ["Ga", 0.5011, 0.3339, 0.5563], ["Ga", 0.6658, 0.6665, 0.5558], ["Ga", 0.8331, 0.0004, 0.5561], ["Ga", 0.6673, 0.1656, 0.5562], ["Ga", 0.8324, 0.4996, 0.5554], ["Ga", 0.0009, 0.8334, 0.5557], ["Ga", 0.0005, 0.333, 0.5571], ["N", 0.0, 0.5, 0.542], ["N", 0.1667, 0.8333, 0.542], ["N", 0.0, 0.0, 0.542], ["N", 0.1667, 0.3333, 0.542], ["N", 0.3333, 0.6667, 0.542], ["N", 0.3333, 0.1667, 0.542], ["N", 0.5, 0.5, 0.542], ["N", 0.6667, 0.8333, 0.542], ["N", 0.5, 0.0, 0.542], ["N", 0.6667, 0.3333, 0.542], ["N", 0.8333, 0.6667, 0.542], ["N", 0.8333, 0.1667, 0.542], ["Ga", 0.0, 0.5, 0.4992], ["Ga", 0.1667, 0.8333, 0.4992], ["Ga", 0.0, 0.0, 0.4992], ["Ga", 0.1667, 0.3333, 0.4992], ["Ga", 0.3333, 0.6667, 0.4992], ["Ga", 0.3333, 0.1667, 0.4992], ["Ga", 0.5, 0.5, 0.4992], ["Ga", 0.6667, 0.8333, 0.4992], ["Ga", 0.5, 0.0, 0.4992], ["Ga", 0.6667, 0.3333, 0.4992], ["Ga", 0.8333, 0.6667, 0.4992], ["Ga", 0.8333, 0.1667, 0.4992], ["N", 0.1667, 0.6667, 0.4852], ["N", 0.3333, 1.0, 0.4852], ["N", 0.1667, 0.1667, 0.4852], ["N", 0.3333, 0.5, 0.4852], ["N", 0.5, 0.8333, 0.4852], ["N", 0.5, 0.3333, 0.4852], ["N", 0.6667, 0.6667, 0.4852], ["N", 0.8333, 1.0, 0.4852], ["N", 0.6667, 0.1667, 0.4852], ["N", 0.8333, 0.5, 0.4852], ["N", 0.0, 0.8333, 0.4852], ["N", 1.0, 0.3333, 0.4852], ["Ga", 0.1667, 0.6667, 0.4425], ["Ga", 0.3333, 1.0, 0.4425], ["Ga", 0.1667, 0.1667, 0.4425], ["Ga", 0.3333, 0.5, 0.4425], ["Ga", 0.5, 0.8333, 0.4425], ["Ga", 0.5, 0.3333, 0.4425], ["Ga", 0.6667, 0.6667, 0.4425], ["Ga", 0.8333, 1.0, 0.4425], ["Ga", 0.6667, 0.1667, 0.4425], ["Ga", 0.8333, 0.5, 0.4425], ["Ga", 0.0, 0.8333, 0.4425], ["Ga", 1.0, 0.3333, 0.4425], ["N", 0.0, 0.5, 0.4285], ["N", 0.1667, 0.8333, 0.4285], ["N", 0.0, 0.0, 0.4285], ["N", 0.1667, 0.3333, 0.4285], ["N", 0.3333, 0.6667, 0.4285], ["N", 0.3333, 0.1667, 0.4285], ["N", 0.5, 0.5, 0.4285], ["N", 0.6667, 0.8333, 0.4285], ["N", 0.5, 0.0, 0.4285], ["N", 0.6667, 0.3333, 0.4285], ["N", 0.8333, 0.6667, 0.4285], ["N", 0.8333, 0.1667, 0.4285], ["Ga", 0.0, 0.5, 0.3858], ["Ga", 0.1667, 0.8333, 0.3858], ["Ga", 0.0, 0.0, 0.3858], ["Ga", 0.1667, 0.3333, 0.3858], ["Ga", 0.3333, 0.6667, 0.3858], ["Ga", 0.3333, 0.1667, 0.3858], ["Ga", 0.5, 0.5, 0.3858], ["Ga", 0.6667, 0.8333, 0.3858], ["Ga", 0.5, 0.0, 0.3858], ["Ga", 0.6667, 0.3333, 0.3858], ["Ga", 0.8333, 0.6667, 0.3858], ["Ga", 0.8333, 0.1667, 0.3858], ["N", 0.1667, 0.6667, 0.3718], ["N", 0.3333, 1.0, 0.3718], ["N", 0.1667, 0.1667, 0.3718], ["N", 0.3333, 0.5, 0.3718], ["N", 0.5, 0.8333, 0.3718], ["N", 0.5, 0.3333, 0.3718], ["N", 0.6667, 0.6667, 0.3718], ["N", 0.8333, 1.0, 0.3718], ["N", 0.6667, 0.1667, 0.3718], ["N", 0.8333, 0.5, 0.3718], ["N", 0.0, 0.8333, 0.3718], ["N", 1.0, 0.3333, 0.3718], ["H", 0.3333, 1.0, 0.3496], ["H", 0.1667, 0.1667, 0.3496], ["H", 0.3333, 0.5, 0.3496], ["H", 0.5, 0.8333, 0.3496], ["H", 0.6667, 0.6667, 0.3496], ["H", 0.6667, 0.1667, 0.3496], ["H", 0.8333, 0.5, 0.3496], ["H", 0.0, 0.8333, 0.3496], ["H", 1.0, 0.3333, 0.3496], ["Ga", 0.9925, 0.4934, 0.001], ["Ga", 0.168, 0.8349, 0.9997], ["Ga", 0.9923, 0.0009, 0.999], ["Ga", 0.1663, 0.3315, 0.9996], ["Ga", 0.3353, 0.668, 0.0026], ["Ga", 0.3233, 0.1645, 0.998], ["Ga", 0.4959, 0.4985, 0.9997], ["Ga", 0.6639, 0.8338, 0.002], ["Ga", 0.5002, 0.0091, 0.9959], ["Ga", 0.6598, 0.3337, 0.9993], ["Ga", 0.8331, 0.6698, 0.007], ["Ga", 0.8294, 0.1628, 0.0009], ["N", 0.1619, 0.6643, 0.0132], ["N", 0.3333, 0.0022, 0.0132], ["N", 0.1605, 0.1649, 0.0144], ["N", 0.3318, 0.4995, 0.0151], ["N", 0.4995, 0.841, 0.0137], ["N", 0.4932, 0.3311, 0.0134], ["N", 0.6631, 0.6646, 0.0145], ["N", 0.8286, 0.9981, 0.0157], ["N", 0.6652, 0.1698, 0.0134], ["N", 0.8294, 0.4999, 0.0143], ["N", 0.0018, 0.8351, 0.0142], ["N", 0.998, 0.3296, 0.0139], ["Ga", 0.166, 0.6668, 0.0565], ["Ga", 0.3348, 0.0014, 0.0558], ["Ga", 0.1665, 0.1668, 0.0564], ["Ga", 0.3327, 0.4991, 0.057], ["Ga", 0.5002, 0.8361, 0.0564], ["Ga", 0.4983, 0.3323, 0.056], ["Ga", 0.6643, 0.666, 0.0577], ["Ga", 0.8337, 0.0003, 0.0573], ["Ga", 0.6657, 0.1661, 0.0561], ["Ga", 0.8325, 0.4982, 0.0575], ["Ga", 0.0024, 0.8358, 0.0572], ["Ga", 0.0003, 0.3319, 0.0566], ["N", 0.0, 0.5, 0.0707], ["N", 0.1667, 0.8333, 0.0707], ["N", 0.0, 0.0, 0.0707], ["N", 0.1667, 0.3333, 0.0707], ["N", 0.3333, 0.6667, 0.0707], ["N", 0.3333, 0.1667, 0.0707], ["N", 0.5, 0.5, 0.0707], ["N", 0.6667, 0.8333, 0.0707], ["N", 0.5, 0.0, 0.0707], ["N", 0.6667, 0.3333, 0.0707], ["N", 0.8333, 0.6667, 0.0707], ["N", 0.8333, 0.1667, 0.0707], ["Ga", 0.0, 0.5, 0.1134], ["Ga", 0.1667, 0.8333, 0.1134], ["Ga", 0.0, 0.0, 0.1134], ["Ga", 0.1667, 0.3333, 0.1134], ["Ga", 0.3333, 0.6667, 0.1134], ["Ga", 0.3333, 0.1667, 0.1134], ["Ga", 0.5, 0.5, 0.1134], ["Ga", 0.6667, 0.8333, 0.1134], ["Ga", 0.5, 0.0, 0.1134], ["Ga", 0.6667, 0.3333, 0.1134], ["Ga", 0.8333, 0.6667, 0.1134], ["Ga", 0.8333, 0.1667, 0.1134], ["N", 0.1667, 0.6667, 0.1274], ["N", 0.3333, 1.0, 0.1274], ["N", 0.1667, 0.1667, 0.1274], ["N", 0.3333, 0.5, 0.1274], ["N", 0.5, 0.8333, 0.1274], ["N", 0.5, 0.3333, 0.1274], ["N", 0.6667, 0.6667, 0.1274], ["N", 0.8333, 1.0, 0.1274], ["N", 0.6667, 0.1667, 0.1274], ["N", 0.8333, 0.5, 0.1274], ["N", 0.0, 0.8333, 0.1274], ["N", 1.0, 0.3333, 0.1274], ["Ga", 0.1667, 0.6667, 0.1701], ["Ga", 0.3333, 1.0, 0.1701], ["Ga", 0.1667, 0.1667, 0.1701], ["Ga", 0.3333, 0.5, 0.1701], ["Ga", 0.5, 0.8333, 0.1701], ["Ga", 0.5, 0.3333, 0.1701], ["Ga", 0.6667, 0.6667, 0.1701], ["Ga", 0.8333, 1.0, 0.1701], ["Ga", 0.6667, 0.1667, 0.1701], ["Ga", 0.8333, 0.5, 0.1701], ["Ga", 0.0, 0.8333, 0.1701], ["Ga", 1.0, 0.3333, 0.1701], ["N", 0.0, 0.5, 0.1841], ["N", 0.1667, 0.8333, 0.1841], ["N", 0.0, 0.0, 0.1841], ["N", 0.1667, 0.3333, 0.1841], ["N", 0.3333, 0.6667, 0.1841], ["N", 0.3333, 0.1667, 0.1841], ["N", 0.5, 0.5, 0.1841], ["N", 0.6667, 0.8333, 0.1841], ["N", 0.5, 0.0, 0.1841], ["N", 0.6667, 0.3333, 0.1841], ["N", 0.8333, 0.6667, 0.1841], ["N", 0.8333, 0.1667, 0.1841], ["Ga", 0.0, 0.5, 0.2268], ["Ga", 0.1667, 0.8333, 0.2268], ["Ga", 0.0, 0.0, 0.2268], ["Ga", 0.1667, 0.3333, 0.2268], ["Ga", 0.3333, 0.6667, 0.2268], ["Ga", 0.3333, 0.1667, 0.2268], ["Ga", 0.5, 0.5, 0.2268], ["Ga", 0.6667, 0.8333, 0.2268], ["Ga", 0.5, 0.0, 0.2268], ["Ga", 0.6667, 0.3333, 0.2268], ["Ga", 0.8333, 0.6667, 0.2268], ["Ga", 0.8333, 0.1667, 0.2268], ["N", 0.1667, 0.6667, 0.2408], ["N", 0.3333, 1.0, 0.2408], ["N", 0.1667, 0.1667, 0.2408], ["N", 0.3333, 0.5, 0.2408], ["N", 0.5, 0.8333, 0.2408], ["N", 0.5, 0.3333, 0.2408], ["N", 0.6667, 0.6667, 0.2408], ["N", 0.8333, 1.0, 0.2408], ["N", 0.6667, 0.1667, 0.2408], ["N", 0.8333, 0.5, 0.2408], ["N", 0.0, 0.8333, 0.2408], ["N", 1.0, 0.3333, 0.2408], ["H", 0.3333, 1.0, 0.2631], ["H", 0.1667, 0.1667, 0.2631], ["H", 0.3333, 0.5, 0.2631], ["H", 0.5, 0.8333, 0.2631], ["H", 0.6667, 0.6667, 0.2631], ["H", 0.6667, 0.1667, 0.2631], ["H", 0.8333, 0.5, 0.2631], ["H", 0.0, 0.8333, 0.2631], ["H", 1.0, 0.3333, 0.2631], ["N", 0.0951, 0.7506, 0.8759], ["O", 0.6368, 0.3207, 0.8582], ["Lu", 0.4412, 0.3484, 0.8678], ["Al", 0.838, 0.7944, 0.7604], ["Al", 0.8161, 0.4226, 0.9388], ["Al", 0.5111, 0.1419, 0.8498], ["Al", 0.1952, 0.6698, 0.8829], ["O", 0.1825, 0.8614, 0.9588], ["N", 0.6976, 0.4633, 0.6962], ["Lu", 0.6721, 0.6396, 0.6821], ["Lu", 0.5558, 0.9928, 0.8024], ["Al", 0.3286, 0.8836, 0.9361], ["N", 0.0309, 0.0957, 0.8013], ["Al", 0.1691, 0.275, 0.789], ["N", 0.3348, 0.6487, 0.6543], ["O", 0.5032, 0.9797, 0.6532], ["O", 0.0382, 0.8973, 0.7607], ["Al", 0.9907, 0.2807, 0.6784], ["Al", 0.7123, 0.6968, 0.8649], ["N", 0.6447, 0.4383, 0.7997], ["N", 0.1556, 0.6624, 0.7522], ["O", 0.7625, 0.268, 0.9161], ["N", 0.5392, 0.1645, 0.7006], ["N", 0.8768, 0.1411, 0.8674], ["N", 0.4386, 0.7549, 0.8086], ["Al", 0.6772, 0.1072, 0.936], ["O", 0.6631, 0.3455, 0.9598], ["O", 0.3326, 0.4833, 0.9132], ["O", 0.6943, 0.9753, 0.9148], ["O", 0.9606, 0.4166, 0.6956], ["O", 0.8283, 0.6906, 0.6503], ["O", 0.3326, 0.0063, 0.9106], ["Al", 0.4767, 0.2829, 0.7927], ["N", 0.832, 0.151, 0.6579], ["Al", 0.4753, 0.1231, 0.7385], ["Al", 0.7844, 0.9754, 0.6751], ["N", 0.9709, 0.9777, 0.959], ["O", 0.4456, 0.311, 0.9138], ["Lu", 0.077, 0.4217, 0.7397], ["Lu", 0.0026, 0.8484, 0.6727], ["N", 0.8434, 0.645, 0.7488], ["N", 0.1667, 0.3274, 0.6599], ["Al", 0.0161, 0.7641, 0.8408], ["Al", 0.4802, 0.6967, 0.8428], ["O", 0.4977, 0.5068, 0.653], ["Al", 0.8466, 0.9897, 0.7924], ["N", 0.2959, 0.1649, 0.9568], ["O", 0.9682, 0.4581, 0.9611], ["O", 0.8017, 0.1144, 0.9614], ["Al", 0.7043, 0.9957, 0.8743], ["Lu", 0.0494, 0.1274, 0.8493], ["Al", 0.4328, 0.1618, 0.9336], ["O", 0.7828, 0.1088, 0.7969], ["N", 0.4761, 0.2757, 0.7531], ["O", 0.1807, 0.8376, 0.6523], ["O", 0.9737, 0.5386, 0.65], ["Lu", 0.7555, 0.1005, 0.7376], ["N", 0.4977, 0.0329, 0.9528], ["N", 0.3664, 0.1896, 0.6557], ["Lu", 0.3276, 0.9955, 0.6841], ["Al", 0.3422, 0.4928, 0.6735], ["Lu", 0.0503, 0.0688, 0.7313], ["O", 0.6619, 0.9956, 0.6979], ["O", 0.97, 0.2022, 0.7146], ["Al", 0.5155, 0.3144, 0.6831], ["O", 0.6675, 0.8207, 0.9618], ["O", 0.3571, 0.8172, 0.6988], ["O", 0.8528, 0.3269, 0.7585], ["Al", 0.0334, 0.7339, 0.7429], ["O", 0.314, 0.9667, 0.7396], ["Al", 0.6731, 0.6092, 0.8119], ["O", 0.1679, 0.0605, 0.6969], ["Al", 0.6455, 0.1278, 0.6726], ["Al", 0.7505, 0.4478, 0.8306], ["Al", 0.1988, 0.9624, 0.8792], ["O", 0.5763, 0.0718, 0.7598], ["O", 0.3444, 0.672, 0.9626], ["O", 0.5806, 0.0323, 0.8548], ["O", 0.6941, 0.3, 0.6524], ["O", 0.4577, 0.782, 0.7494], ["O", 0.2525, 0.5226, 0.7088], ["Al", 0.9484, 0.7364, 0.9028], ["Al", 0.903, 0.305, 0.7955], ["O", 0.7879, 0.7375, 0.899], ["Lu", 0.7171, 0.4286, 0.7455], ["O", 0.6547, 0.8394, 0.6527], ["O", 0.4841, 0.5055, 0.9595], ["O", 0.5177, 0.6894, 0.6968], ["O", 0.2002, 0.271, 0.7503], ["Al", 0.3446, 0.3528, 0.941], ["N", 0.086, 0.9548, 0.8464], ["N", 0.7156, 0.7798, 0.7919], ["O", 0.8381, 0.9664, 0.753], ["O", 0.0752, 0.762, 0.7052], ["O", 0.1917, 0.3556, 0.9593], ["O", 0.3558, 0.1222, 0.8636], ["O", 0.3122, 0.629, 0.8622], ["O", 0.6422, 0.8222, 0.862], ["Al", 0.4851, 0.808, 0.6728], ["O", 0.8947, 0.5753, 0.9193], ["O", 0.2302, 0.316, 0.8642], ["O", 0.8555, 0.8898, 0.696], ["N", 0.0971, 0.3966, 0.791], ["O", 0.4683, 0.1257, 0.8114], ["O", 0.3085, 0.251, 0.8049], ["O", 0.124, 0.771, 0.8113], ["Al", 0.813, 0.9679, 0.9452], ["Lu", 0.1725, 0.0008, 0.8017], ["Al", 0.3204, 0.8122, 0.7368], ["Al", 0.1969, 0.1736, 0.6658], ["Al", 0.519, 0.7065, 0.7782], ["Lu", 0.2004, 0.6372, 0.7975], ["O", 0.0936, 0.4748, 0.8914], ["Al", 0.3867, 0.3687, 0.7404], ["Lu", 0.1563, 0.6418, 0.6792], ["O", 0.4021, 0.382, 0.7013], ["Lu", 0.1607, 0.5132, 0.9396], ["Lu", 0.5029, 0.6809, 0.9347], ["O", 0.0722, 0.9267, 0.9092], ["O", 0.2933, 0.7328, 0.9153], ["N", 0.4504, 0.5421, 0.7577], ["O", 0.0402, 0.0327, 0.649], ["Al", 0.4157, 0.6282, 0.7276], ["Al", 0.8279, 0.4435, 0.6744], ["N", 0.821, 0.643, 0.8401], ["Al", 0.2437, 0.4619, 0.8797], ["Al", 0.1301, 0.9925, 0.9446], ["O", 0.8696, 0.3842, 0.8269], ["N", 0.5423, 0.5675, 0.8462], ["Lu", 0.8701, 0.322, 0.8738]]}, "definitions": "The barrier for holes is the channel's valence edge less the insulator's, and that for electrons is the insulator's conduction edge less the channel's. By our own rule, the glass's valence edge passes over one filled level for every 20 anions, which in oxides usually puts it 0.2 to 0.7 eV under the highest, and with nitrogen can put it further. Its conduction edge passes over up to as many empty levels that are spread over fewer than ten atoms.", "run_times": ["r²SCAN and HSE06 on the channel's crystal (4 atoms): 11 s on 16 vCPUs (Intel Xeon).", "melt, quench and vibrations of the glass with PET-MAD, 6 runs (122 atoms): 2,186 to 2,506 s each on 4 vCPUs (AMD EPYC).", "r²SCAN relaxation of the glass in the DFT code, 6 runs (122 atoms): 172 to 627 s each on 16 vCPUs (AMD EPYC, Intel Xeon).", "levels of the glass in the DFT code, once with HSE06 and twice with dielectric-dependent PBE0, 6 runs (122 atoms): 349 to 1,101 s each on 16 vCPUs (AMD EPYC, Intel Xeon).", "melt and quench of the insulator on the channel with PET-MAD, 10 runs (298 atoms): 1,158 to 2,113 s each on 16 vCPUs (AMD EPYC).", "r²SCAN relaxation of the stack in the DFT code, 10 runs (388 atoms): 337 to 1,440 s each on 16 vCPUs (AMD EPYC, Intel Xeon)."]}